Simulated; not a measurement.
{"formula": "Ba3AgTa2O9", "space_group": "C2/m", "property": "refractive index and optical absorption", "method": {"name": "r²SCAN by independent particles, moved to HSE06's gap, without excitons, local fields, phonons or spin–orbit coupling", "program": "dft", "known_error": "We have no test on magnets, and in our tests on 54 other crystals with direct gaps over 1.2 eV, it missed the refractive index measured below the gap by 3% on average."}, "notes": ["The onsets share the error of HSE06's gap. We have no test on such magnets, and in our tests on 44 magnetic insulators of 3d metals HSE06 missed the measured gap by 0.7 eV on average.", "The remaining notes are on the crystal's structure and ground state.", "r²SCAN can choose the wrong magnetic order, or give one to a crystal that really has none."], "caution": "Some of these results are doubtful; see the notes after them.", "structure": {"cell": {"a": 10.081, "b": 5.922, "c": 7.281, "beta": 92.61}, "sites": [["Ag", "2a", 0, 0, 0], ["Ba", "2c", 0, 0, 0.5], ["Ba", "4i", 0.3351, 0, 0.8398], ["Ta", "4i", 0.3296, 0, 0.3326], ["O", "2d", 0, 0.5, 0.5], ["O", "4f", 0.25, 0.25, 0.5], ["O", "4i", 0.1622, 0, 0.1908], ["O", "8j", 0.0992, 0.2676, 0.8145]], "relaxed_in": "r²SCAN", "starting_structure": "a calculated one from the Alexandria database"}, "values": {"refractive_index_at_long_wavelengths": 2.24, "electronic_permittivity": 5.01, "refractive_index_at_589_nm": 2.92, "refractive_index_at_589_nm_by_polarisation": {"at 32° from c": 2.72, "along b": 2.85, "at 34° from a": 3.21}, "birefringence_at_long_wavelengths": 0.18, "birefringence_at_589_nm": 0.485, "abbe_number": null, "onset_of_direct_absorption_at_1_per_μm_eV": 2.03, "onset_above_band_gap_eV": 0.16, "onset_of_direct_absorption_at_10_per_μm_eV": 2.12, "direct_absorption_at_589_nm_per_μm": 9.3, "efficiency_of_an_ideal_solar_cell_0.5_μm_thick_by_direct_absorption_percent": 18.8}, "ground_state": {"method": "r²SCAN", "program": "dft", "energy_above_hull_meV_per_atom": 22, "magnetic_order": "antiferromagnetic"}, "notes_on_the_results": {"notes": ["Every transition is moved up by 1.32 eV, which makes the least direct gap 2.03 eV, as in HSE06. The band gap in HSE06 is 1.87 eV, and without phonons nothing is absorbed between the two.", "The transition across r²SCAN's least direct gap is weak: its Kane energy 2|p|²/m is 0.02 eV, as a mean over polarisations. No transition at that point up to 3.0 eV higher has a mean Kane energy of 1 eV. But absorption is strong just above that gap, so the transition across the least direct gap doesn't describe the edge.", "The polarisations' onsets lie close together: their spread, from where one reaches 1 per μm to where all do, is 0.05 eV.", "Up to 9 eV, the mean ε₂, smoothed, has 6 peaks, of which the lowest in energy and the most prominent are 5.2 at 2.3 eV, 1.4 at 4.6 eV, 5.5 at 6.8 eV and 5.4 at 7.7 eV.", "Light of 589 nm lies above the direct gap, so the index there is the real part of a complex one, which we haven't tested and which can change fast with the wavelength. The mean index doesn't rise from 656 nm to 486, where it is 2.57 and 1.67, so it has no Abbe number.", "Sunlight (AM1.5G) offers 17.8 mA/cm² above the band gap of 1.87 eV, of which a film 500 nm thick on a mirror, with no reflection at its front, absorbs 13.1 by direct transitions. With only the radiative loss of a perfect absorber with that gap, a film's efficiency would be 18.8%. That is as uncertain as the absorption near the edge.", "The shift exceeds the gap that it corrects, so the strength of the absorption near the edge is uncertain. Where that absorption is strong, the index is uncertain too, even at long wavelengths. In a magnet one shift for all transitions is crude, and those within an ion's own shell, which colour many such crystals, are missing.", "The remaining notes are on the crystal's structure and ground state.", "The crystal's relaxation began in space group P-3m1 with 15 atoms in the primitive cell, and didn't keep that symmetry.", "Without a U, the gap in r²SCAN of a compound with moments on an open d shell can be several times too narrow."]}, "run_times": {"this_property": ["HSE06 single point with band energies (30 atoms, 24 k-points, bands at 8 k-points, spin-polarised): 91 s on 16 vCPUs (AMD EPYC).", "r²SCAN single point with independent-particle optics, 2 runs (30 atoms, 108 k-points, spin-polarised): 84 s (1 k-point for the optics, 89 empty bands) and 31 min (142 empty bands) on 16 vCPUs (AMD EPYC).", "Together these used 9.1 vCPU-hours."]}}